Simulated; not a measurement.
{"formula": "CaMg3Zn8", "space_group": "R3m", "property": "optical response and colour of a metal", "method": {"name": "r²SCAN", "program": "dft", "known_error": "In our tests on 21 metals, its reflectance near 633 nm missed the measured one by 4 percentage points in the median, but by 19 to 28 in copper, TiN and AuAl₂, and in an earlier test by 38 in VN."}, "notes": ["The spectrum is that of independent particles, without local fields or spin–orbit coupling. The free electrons' damping isn't calculated, but taken as 0.1 eV. The transitions between bands are smeared by 0.1 eV, and their lifetimes, which would smooth peaks and dips, are left out.", "A reflectance is a flat surface's at normal incidence, and the colour is that of its mirror reflection in daylight. They and ε are means over polarisations. The film is free-standing and has that mean ε, and the sunlight is AM1.5G. The sphere is far smaller than the wavelength, and a value for a range is a mean over photon energy. The dip is the lowest clear local minimum from 390 to 750 nm, and its place is only rough.", "The lowest plasmon is taken as the first energy at which ε₁ rises through zero with an ε₂ under 2, or under 5 if that zero is sharp. The strongest peak of energy loss can lie far higher. Over 8 eV ε₁ often grazes zero, so the plasmon can be many eV wide, and another zero could have counted. Its energy hasn't been tested against measurement."], "structure": {"cell": {"a": 5.231, "c": 25.759}, "sites": [["Ca", "3a", 0, 0, 0], ["Mg", "3a", 0, 0, 0.1257], ["Mg", "3a", 0, 0, 0.4986], ["Mg", "3a", 0, 0, 0.6215], ["Zn", "3a", 0, 0, 0.3121], ["Zn", "3a", 0, 0, 0.8123], ["Zn", "9b", 0.1654, 0.8346, 0.3978], ["Zn", "9b", 0.1674, 0.8326, 0.8935]], "relaxed_in": "r²SCAN", "starting_structure": "a calculated one from the Alexandria database"}, "values": {"unscreened_plasma_energy_of_free_electrons_eV": 5.49, "least_unscreened_plasma_energy_over_polarisations_eV": 5.4, "polarisation_of_plasmon_and_onset": "none, as they are those of the mean ε", "lowest_plasmon_eV": 11.8, "interband_onset_eV": null, "reflectance_percent": {"450 nm": 80, "550 nm": 75, "633 nm": 74, "650 nm": 74}, "permittivity_at_633_nm": {"ε1": -20, "ε2": 27}, "dip_in_reflectance": {"wavelength_nm": 620, "reflectance_percent": 74}, "interband_ε2": {"0.5 eV": 147, "0.75 eV": 102, "1 eV": 59, "1.25 eV": 44, "1.5 eV": 41, "2 eV": 27, "3 eV": 8.8, "5 eV": 2.5}, "plasmonic_quality_−ε1/ε2_at_633_nm": 0.74, "colour_CIELAB": {"L*": 90, "a*": 0, "b*": -3, "C*": 3}, "sunlight_absorbed_by_an_opaque_piece_percent": 22, "daylight_through_a_10_nm_film_percent": 14, "width_of_hyperbolic_range_eV": 0.0, "absorption_of_a_small_sphere_in_water_um2_per_um3": {"400 to 700 nm": 8.2, "700 to 1350 nm": 2.5}, "mean_interband_ε2_from_800_to_2500_nm": 73}, "ground_state": {"method": "r²SCAN", "program": "dft", "energy_above_hull_meV_per_atom": 30, "magnetic_order": "none"}, "notes_on_the_results": {"notes": ["The free electrons' plasma energy is 5.49 eV (5.4 across c and 5.7 along c). With the transitions between bands, the lowest plasmon lies at 11.80 eV, where the mean ε₁ rises through zero and ε₂, with the free electrons' part, is 0.49.", "The mean ε₂ of the transitions between bands is already over 1 at 0.3 eV, the lowest energy that is looked at, so no onset is given. A clear window, in which it stays under 1 just above the plasmon, is looked for only where the plasmon lies under 5 eV.", "The absorption of a small sphere of it in water has no strong, clear peak between 0.5 and 5 eV, but rises to 144 μm² per μm³ by 5 eV. The sphere's plasmon needs ε₁ near −3.5 and a small ε₂.", "The remaining notes are on the crystal's structure and ground state.", "Another structure of this formula, one from Alexandria in space group P3m1, lies 9 meV per atom below the crystal."]}, "run_times": {"this_property": ["r²SCAN single point with independent-particle optics (12 atoms, 338 k-points, 169-point k-mesh for the optics, 136 bands, k·p interpolation between the k-points): 2.0 min on 4 vCPUs (Intel Xeon)."]}}